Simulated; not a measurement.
{"formula": "TlMnRuO6", "space_group": "P312", "property": "relaxed structure and formation energy", "method": {"name": "r²SCAN", "program": "our DFT code", "known_error": "On oxides and halides in our tests, it missed measured formation enthalpies by 0.07 eV per atom and volumes by 1% on average. Its competing phases and elements may have used any of our builds. Put on one zero, their energies agreed within 0.13 meV per atom in nine of ten, but about one magnetic run in fifty ended in another state."}, "notes": ["A learned potential took the relaxation's first steps, and DFT finished it. No distortion of lower symmetry was looked for, except any that an order of spins or orbitals brings, so the crystal may be unstable against one.", "The values with spin–orbit coupling rest on a further run, with no atom moved and the spins started along c. All the others leave it out. In our tests on six compounds, our DFT code and VASP differed by 0.01 eV per atom on average in the coupling's effect on the formation energy.", "The hull is built from a list of measured and predicted phases of these elements, in the same method. Most of those were relaxed by a learned potential and then loosely by DFT, which in a few left the potential's cell as it was.", "In our tests the cohesive energies of 22 transition metals missed by 0.4 eV per atom on average, and a compound carries its elements' errors in proportion.", "Without spin–orbit coupling, which lowers free atoms of Tl, Pb, Bi and Po, the cohesive energy is too high.", "Our list of phases has no other structure of this formula, so none was compared.", "Its gap is called direct or indirect in the zone of the magnetic cell, which is twice as large as the crystal's primitive cell and folds its bands.", "The magnetic orders were compared without spin–orbit coupling, which is strong on Ru, and can change which is lowest.", "r²SCAN can choose the wrong magnetic order, or give one to a crystal that really has none."], "caution": "Some of these results are doubtful; see the notes after them.", "values": {"formation_energy_eV_per_atom": -1.316, "energy_above_hull_meV_per_atom": 0, "cohesive_energy_eV_per_atom": 4.5, "band_gap_eV": 0.85, "gap_is_direct": false, "least_direct_gap_eV": 1.01, "density_g_per_cm3": 7.28, "volume_Å3_per_atom": 11.56, "magnetic_order": "antiferromagnetic", "kind_of_order_is_decided_in_this_method": true, "net_moment_μB_per_formula_unit": 0.0, "formation_energy_with_spin_orbit_eV_per_atom": -1.303, "band_gap_with_spin_orbit_eV": 0.83, "dimensions_of_bonding": 3, "is_polar": false, "nearest_neighbours_Å": {"Mn–O": 1.89, "Ru–O": 1.94, "Tl–O": 2.28}, "neighbours": {"Tl": "6 O at 2.28 Å [TlO₆ octahedron]", "Mn": "6 O at 1.89 Å [MnO₆ octahedron, angles 82 to 94°]", "Ru": "6 O at 1.94 Å [RuO₆ octahedron, angles 80 to 94°]", "O": "1 Mn at 1.89 Å, 1 Ru at 1.94 Å (Mn–O–Ru 99°) and 1 Tl at 2.28 Å"}, "shortest_distances_of_other_pairs_Å": {"Mn–Ru": 2.91, "Tl–Mn": 3.75, "Tl–Ru": 3.75}, "lowest_mixture_of_other_formulas": [{"formula": "Tl2Ru2O7", "space_group": "Fd-3m", "share_of_atoms": 0.611, "formation_energy_eV_per_atom": -1.04, "structure_is_from": "the Materials Project"}, {"formula": "MnO2", "space_group": "P4_2/mnm", "share_of_atoms": 0.333, "formation_energy_eV_per_atom": -2.008, "structure_is_from": "the Materials Project"}, {"formula": "O2", "space_group": "C2/m", "share_of_atoms": 0.056, "formation_energy_eV_per_atom": -0.028, "structure_is_from": "the Materials Project"}], "energy_above_that_mixture_meV_per_atom": -9}, "structure": {"cell": {"a": 5.04, "c": 4.729}, "sites": [["Tl", "1a", 0, 0, 0], ["Mn", "1d", "1/3", "2/3", 0.5], ["Ru", "1f", "2/3", "1/3", 0.5], ["O", "6l", 0.0074, 0.3721, 0.2786]], "relaxed_in": "r²SCAN", "before_relaxation": {"source": "a calculated one from the Alexandria database", "space_group": "P312", "cell": {"a": 5.137, "c": 4.844}, "sites": [["Tl", "1a", 0, 0, 0], ["Mn", "1d", "1/3", "2/3", 0.5], ["Ru", "1f", "2/3", "1/3", 0.5], ["O", "6l", 0.0032, 0.3737, 0.2789]]}}, "notes_on_the_results": {"notes": ["Through its 6 O, Tl shares corners with 6 Mn and 6 Ru. Through its 6 O, Mn shares edges with 3 Ru, and corners with 6 Tl. Through its 6 O, Ru shares edges with 3 Mn, and corners with 6 Tl.", "The formation energy is relative to hcp Tl, antiferromagnetic δ-Mn (lower in r²SCAN than its usual form), hcp Ru and O₂ molecules.", "In its magnetic order, a distortion shifts atoms by up to 0.01 Å, which is averaged out in the structure that is given.", "Without a U, the gap in r²SCAN of a compound with moments on an open d shell can be several times too narrow."]}, "run_times": {"relaxation_and_ground_state": ["The learned potential PET-OMat, first guess at the structure, which DFT may not use (9 atoms): 10 s on 4 vCPUs (AMD EPYC).", "Our DFT code, r²SCAN single point, 11 runs: from 6 s (9 atoms, 6×6×6 k-mesh, light settings) to 19 s (9 atoms, 300 k-points, spin-polarised, light settings) on 4 vCPUs, summing to 2.7 min.", "Our DFT code, r²SCAN single point, 8 runs (18 atoms, spin-polarised): from 8 s (150 k-points, light settings) to 24 s (180 k-points) on 16 vCPUs (Intel Xeon), summing to 1.8 min.", "Our DFT code, r²SCAN relaxation, 2 runs (spin-polarised): 8 s (9 atoms, 6×6×6 k-mesh, 6 steps) and 19 s (18 atoms, 96 k-points, 5 steps) on 16 vCPUs (Intel Xeon).", "Our DFT code, r²SCAN single point with band energies, 3 runs (18 atoms, spin-polarised): from 9 s (72 k-points, bands at 10 k-points) to 74 s (180 k-points, bands at 186 k-points) on 16 vCPUs (Intel Xeon), summing to 2.0 min.", "Our DFT code, r²SCAN+SOC single point with band energies (18 atoms, 72 k-points, bands at 10 k-points): 34 s on 16 vCPUs (Intel Xeon).", "Together these used 88 vCPU-minutes."]}}